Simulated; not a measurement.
{"formula": "Hf4MnN2", "space_group": "Cmcm", "property": "magnetic ground state among collinear orders", "method": {"name": "r²SCAN", "program": "dft", "known_error": "On metals of V to Ni other than oxides and halides in our tests, it told rightly whether a magnet has a net moment or is an antiferromagnet in 82 of 96, made strong magnets' net moments 14% too large on average, and gave moments to 13 of 22 that have no magnetic order. Its competing phases and elements may have used any of our builds. Put on one zero, their energies agreed within 0.13 meV per atom in nine of ten, but about one magnetic run in fifty ended in another state."}, "notes": ["The moments are spins alone, and a site's is that within a sphere whose radius is about 0.4 of its atom's shortest bond.", "A label such as Hf2 counts that element's sites, in the structure's order.", "The values with spin–orbit coupling rest on a further run, with no atom moved and the spins started along c. All the others leave it out.", "Plain r²SCAN's moments in the antiferromagnetic metals that we tested were about right where the measured ones are large, but 1 to 2 μB too high where those are about 2 μB or less. Plain r²SCAN also gives moments, small or large, to many metals that have no magnetic order."], "caution": "Some of these results are doubtful; see the notes after them.", "values": {"magnetic_order": "antiferromagnetic", "kind_of_order_is_decided_in_this_method": true, "net_moment_μB_per_formula_unit": 0.0, "site_moments_μB": {"Hf2": [0.12, -0.12], "Hf3": [0.07, -0.07], "Mn": [2.45, -2.45]}, "with_spin_orbit": {"sizes_of_spin_moments_μB": {"Mn": 2.41}}, "without_it_on_the_same_k_points": {"sizes_of_spin_moments_μB": {"Mn": 2.41}}, "list_of_orders": [{"order": "the ground state's order (spins opposed in none of the Mn–Mn pairs at 3.26 Å, none at 5.75 Å and all at 6.20 Å)", "energy_meV_per_magnetic_atom": -94}, {"order": "spins opposed in none of the Mn–Mn pairs at 3.26 Å, all at 5.75 Å and all at 6.20 Å", "energy_meV_per_magnetic_atom": -93}, {"order": "spins opposed in all of the Mn–Mn pairs at 3.26 Å, half at 5.75 Å and all at 6.20 Å", "energy_meV_per_magnetic_atom": -48}, {"order": "spins opposed in all of the Mn–Mn pairs at 3.26 Å, half at 5.75 Å and none at 6.20 Å", "energy_meV_per_magnetic_atom": -3.1}, {"order": "parallel spins", "energy_meV_per_magnetic_atom": 0}]}, "structure": {"cell": {"a": 3.259, "b": 11.016, "c": 11.483}, "sites": [["Hf", "4a", 0, 0, 0], ["Hf", "4c", 0, 0.4262, 0.25], ["Hf", "8f", 0, 0.268, 0.6119], ["Mn", "4c", 0, 0.1063, 0.25], ["N", "8f", 0, 0.3656, 0.0573]], "relaxed_in": "r²SCAN", "starting_structure": "a calculated one from the Alexandria database"}, "ground_state": {"method": "r²SCAN", "program": "dft", "energy_above_hull_meV_per_atom": 62}, "notes_on_the_results": {"notes": ["By their coarse meshes of k-points, the list's energies can be several meV off.", "Spins are parallel out to 5.74 Å, and opposed in all of the Mn–Mn pairs at 6.20 Å and in none at 6.52 Å. The spins form alternating (001) layers, 5.7 Å apart.", "This is the lowest state found from 23 collinear starts. The list's distances and energies, per Mn, are from rougher runs with fewer k-points, on one structure close to the final one. With the two compared states relaxed and with the full k-points, this state lies 88 meV per Mn below parallel spins. The list leaves out further states, from +5.3 up."]}}